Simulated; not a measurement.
{"formula": "PuB6", "space_group": "Pm-3m", "property": "electric field gradients and quadrupole couplings", "method": {"name": "r²SCAN", "program": "dft", "known_error": "In our tests on 74 crystals, none a known magnet or with a U, 83 quadrupole couplings lay typically 10% from the measured ones, but small ones can be far off, and in four salts with nearly degenerate d orbitals Fe's Mössbauer splittings were mostly 1.6 to 3 times too large."}, "notes": ["The gradients are for atoms at rest. Vzz is the tensor's principal value of largest size. A coupling is the size of eQVzz/h, for the isotope's tabulated quadrupole moment Q (Stone, IAEA, INDC(NDS)-0833, 2021).", "Spin–orbit coupling is left out, which can move the gradients at and beside Pu. In our tests it moved some heavy elements' by next to nothing, and Bi's in Bi₂Se₃ by over half.", "The gradients are those of the magnetic state, whose order, uneven filling of the orbitals or slight distortion can give a site a gradient or an asymmetry that the structure's symmetry forbids. Where it makes a site's atoms differ, the largest is given. An NQR line leaves out the hyperfine field of that order, which would split it.", "The remaining notes are on the crystal's structure and ground state.", "A partly filled 5f shell has several states in r²SCAN, and a calculation can end in one that is up to 0.1 eV per atom above the lowest, with another gap and another ranking of the magnetic orders. In our tests, r²SCAN's volumes for metals with moments on plutonium ran from 6% too small to 10% too large.", "The ground state's moments on plutonium are the spins alone, without the orbital moments that spin–orbit coupling brings. The real moments on plutonium, and their order, may be quite different, and in many such metals they vanish.", "DFT can miss strong correlation in the 5f bands of plutonium, so the real states at the Fermi level may be quite different.", "r²SCAN can give a metal moments that are too large, or that the real one lacks, and can choose the wrong order."], "values": {"sites": {"Pu": {"Vzz_1e21_V_per_m2": null}, "B": {"Vzz_1e21_V_per_m2": -1.18, "asymmetry": 0.0, "Vzz_axis": "along ⟨100⟩ (towards a neighbouring B)", "isotope": "11B", "quadrupole_coupling_size_MHz": 1.16, "highest_NQR_line_MHz": 0.58}}}, "structure": {"cell": {"a": 4.113}, "sites": [["Pu", "1a", 0, 0, 0], ["B", "6f", 0.1993, 0.5, 0.5]], "relaxed_in": "r²SCAN", "starting_structure": "a measured one from the Crystallography Open Database"}, "ground_state": {"method": "r²SCAN", "program": "dft", "energy_above_hull_meV_per_atom": 0, "magnetic_order": "antiferromagnetic"}, "notes_on_the_results": {"notes": ["In 10²¹ V/m², Vzz comes out as −3.57 (asymmetry 0.00) at Pu. That isn't given as a value, since the f shell may be partly filled, and this calculation can't be relied on for which of its orbitals are filled.", "Among the atoms of B, Vzz lies along 3 different directions.", "By Löwdin's projections, B's p orbital along the axis of Vzz holds 0.91 electrons, and the two across it 0.77 each on average. These counts move charge from anions to cations, so they compare only between sites with like neighbours, and to about 0.03 electron. In our tests an imbalance of under 0.2 electron followed the gradient poorly.", "The remaining notes are on the crystal's structure and ground state.", "Spin–orbit coupling takes the ground state's density of states at the Fermi level from 0.36 to 0.21 per eV per atom."]}, "run_times": {"this_property": ["r²SCAN single point with electric field gradients, 2 runs (14 atoms, spin-polarised): 12 s (648 k-points) and 17 s (1,280 k-points) on 16 vCPUs (AMD EPYC).", "r²SCAN single point (14 atoms, 648 k-points, spin-polarised): 10 s on 16 vCPUs (AMD EPYC).", "Together these used 10 vCPU-minutes."]}}